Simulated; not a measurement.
{"formula": "Y3MnB7", "space_group": "Cmcm", "property": "altermagnetism and spin splitting", "method": {"name": "r²SCAN", "program": "dft", "known_error": "Its classing of a given order agreed with a second analysis for all 137 antiferromagnets in our tests, so it is as sure as the calculated order and structure."}, "notes": ["The remaining notes are on the crystal's structure and ground state.", "r²SCAN can give a metal moments that are too large, or that the real one lacks, and can choose the wrong order."], "structure": {"cell": {"a": 3.418, "b": 15.795, "c": 9.35}, "sites": [["Y", "4c", 0, 0.2432, 0.25], ["Y", "8f", 0, 0.1054, 0.5604], ["Mn", "4c", 0, 0.0542, 0.25], ["B", "4c", 0, 0.4599, 0.25], ["B", "8f", 0, 0.2725, 0.5336], ["B", "8f", 0, 0.3694, 0.6522], ["B", "8f", 0, 0.4785, 0.5978]], "relaxed_in": "r²SCAN", "starting_structure": "a calculated one from the Materials Project"}, "values": {"is_altermagnet": false, "largest_spin_moment_within_a_sphere_μB": 1.68}, "ground_state": {"method": "r²SCAN", "program": "dft", "energy_above_hull_meV_per_atom": 0, "magnetic_order": "antiferromagnetic"}, "notes_on_the_results": {"notes": ["In the calculated order, spins are parallel out to 6.84 Å, and opposed in all of the Mn–Mn pairs at 7.94 Å and in all at 8.08 Å. The real crystal's pattern can be another.", "It isn't an altermagnet, since a translation takes one spin's atoms to the other's, which makes the two spins' bands the same at every k-point. None of the orders that were searched is one."]}}